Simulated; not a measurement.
{"formula": "Ag5Au3", "space_group": "I-4m2", "property": "orbital make-up of the electronic states", "method": {"name": "r²SCAN, with Löwdin's projections of the states", "program": "our DFT code", "known_error": "In our tests on 61 crystals, our DFT code and VASP agreed within 0.05 eV on a centre and 1 point on a share nine times in ten, but another choice of orbitals often changes a share by 10 to 60% of itself, and typically moves a centre by 0.1 eV, or by 0.3 for an early metal's d and 0.7 for a metal's p."}, "notes": ["Our DFT code projects the states on free atoms' orbitals, made orthogonal by Löwdin's method, and our own script averages over energy, so counts and shares are approximate.", "A shell's centre is the mean energy of the middle 80% of its filled states, over all its element's atoms, and its marks are the means around their 10% and 90% points. Its count includes its share of the bonds, so a formally empty shell has one too.", "Energies are from the Fermi level, and states are counted down to −12 eV. A shell may have gaps between its marks, so its centre is a mean and needn't be a level. Weight in a distant band can pull a mark far out, and the centre too.", "Densities of states are of both spins, and are converged to about 5%, except beside narrow peaks and in dips. Those at the Fermi level are averaged over about 0.1 eV, so beside a steep edge they take in its tail.", "These states are calculated without spin–orbit coupling, which would split Au 5d."], "caution": "Some of these results are doubtful; see the notes after them.", "values": {"filled_shells": {"Ag 4d": {"electrons_per_atom": 9.9, "centre_eV": -4.68, "lower_mark_eV": -6.2, "upper_mark_eV": -3.1}, "Au 5d": {"electrons_per_atom": 9.8, "centre_eV": -4.3, "lower_mark_eV": -6.2, "upper_mark_eV": -2.7}}, "states_at_the_fermi_level_per_eV_per_atom": 0.25, "mean_states_per_eV_per_atom_in_ranges_from_the_fermi_level": {"−1.5 to 0 eV": 0.24, "−0.3 to 0 eV": 0.25, "0 to 0.3 eV": 0.26, "0 to 1.5 eV": 0.25}, "shares_at_the_fermi_level_percent": {"Ag 4d": 11, "Au 5d": 10, "the rest": 80}, "states_at_the_fermi_level_per_eV_per_atom_of_its_element": {"Ag 4d": 0.042, "Au 5d": 0.065}}, "structure": {"cell": {"a": 4.103, "c": 16.51}, "sites": [["Ag", "2a", 0, 0, 0], ["Ag", "4e", 0, 0, 0.2503], ["Ag", "4f", 0, 0.5, 0.125], ["Au", "2b", 0, 0, 0.5], ["Au", "4f", 0, 0.5, 0.6258]], "relaxed_in": "r²SCAN", "starting_structure": "a calculated one from the Alexandria database"}, "ground_state": {"method": "r²SCAN", "program": "our DFT code", "energy_above_hull_meV_per_atom": 2, "magnetic_order": "none"}, "notes_on_the_results": {"notes": ["Within 1.5 eV of the Fermi level the density of states, per eV and atom and averaged over about 0.1 eV, is highest (0.26) at +0.15 eV. Within 1.5 eV of the Fermi level it is lowest (0.19) at the lower end of that range.", "The rest of the states lies in shells that aren't named, such as most elements' outer s, or in no orbital, as between the atoms. At the Fermi level it is so large that the named shells are a poor description. Most metals' empty p shells aren't projected on, so their neighbours' counts and shares take in part of that weight."]}, "run_times": {"this_property": ["Our DFT code, r²SCAN single point with density of states (8 atoms, 9×9×9 k-mesh, 17×17×17 k-mesh for the density of states): 46 s on 16 vCPUs (AMD EPYC)."]}}